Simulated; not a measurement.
{"material": "amorphous Sb₅₃Ge₉Te₃₈", "family": "selector and phase-change alloys", "design": {"base": "Sb", "second": "Ge", "second_percent": 9, "third": "Te", "third_percent": 38, "fourth": null, "fourth_percent": 0}, "nominal_atomic_percent": {"Ge": 9.0, "Sb": 53.0, "Te": 38.0}, "method": "One cell of this glass, which learned potentials quenched from the melt and DFT then relaxed. One cell's values scatter about the glass's. The melts were cooled under a load, which was chosen to bring six trial glasses near their measured densities. So fast a quench leaves more disorder than a real glass has, and the composition may really crystallise or unmix. VASP then calculated the cells in r²SCAN+rVV10 at one k-point, without spin. A cell counts as relaxed if no force is over 0.15 eV/Å. A learned potential proposes how the ions follow a strain or a field, and directions in which it slides are pinned. That can leave one cell's modulus a fifth too high. The moduli are Voigt's averages, an upper bound. Neighbours are counted within 0.4 Å of the sum of their covalent radii but not across four-membered rings, and their means are over the atoms. The mean bond length averages each kind of bond's median. The formation energy is from the elements' crystals and molecules, whose runs had their own cutoff and k-meshes, with no correction. The electrons' responses are plain r²SCAN's. The spectrum is of independent electrons on a finer mesh, with the empty bands raised by HSE06's shift. Tauc's line is fitted where α is 100,000 to 400,000 per cm. The index is at 1550 nm, from that spectrum alone. The index leaves out the defects' absorption, below the Tauc gap or under 0.25 eV in r²SCAN. A nearly gapless cell's index can be a fifth from the others'.", "check_against_measurements": {"summary": "Against measurements on chalcogenide films and glasses, this method's mean error, and its root-mean-square error in a change, were: density 3% low and 4% (32 cases, and 1 with no value); Young's modulus 14% low and 20% (32 cases); index 7% high and 11% (18 cases); dielectric constant κ 4% high and 24% (8 cases, and 2 with no value); Tauc gap 22% low and 29% (27 cases). Over amorphous materials of all sorts, they were 1% high and 2% for 50 bond lengths, and 1% high and 13% for 53 coordination numbers. Between like materials the Tauc gap did no better than predicting no change. There were too few cases to judge dielectric constant κ. No formation energy or thermal conductivity was compared.", "properties": {"density": {"bar": "met", "least_change_taken_as_resolved": "10%"}, "Young's modulus": {"bar": "missed, with an error in a change of 20%, against a bar of 13% and 44% for predicting no change", "least_change_taken_as_resolved": "22%"}, "refractive index": {"bar": "missed, with an error in a change of 11%, against a bar of 3.5% and 22% for predicting no change", "least_change_taken_as_resolved": "13%"}, "mean bond length": {"bar": "missed, with an error in a change of 2.7% among films, against a bar of 2% and 22% for predicting no change", "least_change_taken_as_resolved": "4%"}, "mean coordination number": {"bar": "missed, with an error in a change of 13% (15% among films), against a bar of 10% and 69% for predicting no change", "least_change_taken_as_resolved": "17%"}}, "failed": {"Tauc gap, between like materials": "an error in a change of 29%, against a bar of 9% and 24% for predicting no change"}}, "doubts": ["Its gap in r²SCAN is under 0.25 eV on the spectrum's finer mesh, and defect levels often inflate such a cell's ε∞, which here is 22.7."], "atoms_in_the_cell": {"Ge": 9, "Sb": 52, "Te": 37}, "density_g_per_cm3": 5.921, "youngs_modulus_gpa": 27.434, "mean_coordination": 2.776, "mean_bond_length_angstrom": 2.852, "formation_energy_ev_per_atom": 0.058, "refractive_index": 5.481, "tauc_gap_ev": 0.452, "bulk_modulus_gpa": 20.814, "shear_modulus_gpa": 10.714, "electronic_dielectric_constant": 22.686, "hse06_gap_between_levels_at_gamma_ev": 0.681, "failures": [], "structure_from_the_learned_potential": {"cubic_cell_side_angstrom": 14.698, "positions_angstrom": {"Ge": [[5.607, 13.46, 2.078], [1.484, 7.711, 12.217], [5.956, 2.173, 12.843], [11.435, 12.895, 4.123], [5.46, 1.041, 9.265], [7.187, 8.044, 13.348], [0.651, 6.15, 7.019], [6.513, 13.309, 7.046], [1.628, 5.308, 9.166]], "Sb": [[8.684, 1.324, 1.987], [2.047, 9.052, 9.945], [7.825, 11.124, 10.349], [8.823, 6.846, 2.268], [0.17, 5.953, 3.797], [11.525, 4.682, 2.189], [13.578, 12.266, 8.759], [8.797, 8.911, 7.364], [5.11, 7.78, 4.39], [2.65, 2.269, 4.065], [5.306, 1.564, 3.127], [10.656, 1.721, 9.286], [4.321, 5.247, 12.108], [12.016, 10.579, 5.256], [2.866, 11.191, 1.308], [13.732, 10.419, 11.539], [12.376, 1.883, 12.89], [4.633, 12.856, 13.086], [2.939, 8.261, 6.191], [0.22, 2.668, 6.487], [13.146, 4.43, 14.564], [12.078, 6.612, 13.029], [12.726, 3.45, 10.383], [10.679, 1.846, 4.111], [1.017, 5.169, 1.109], [9.886, 12.229, 2.042], [0.76, 2.346, 1.834], [12.242, 7.286, 9.542], [11.921, 10.426, 0.971], [3.213, 11.077, 6.737], [1.0, 8.735, 4.143], [10.818, 14.568, 0.527], [4.718, 4.294, 6.771], [13.402, 3.078, 3.752], [10.27, 14.395, 6.005], [0.299, 13.423, 14.367], [9.169, 14.145, 12.851], [10.494, 5.179, 10.978], [6.546, 2.358, 5.598], [12.486, 12.286, 13.398], [13.257, 0.304, 7.198], [14.63, 0.849, 9.976], [10.378, 4.395, 5.449], [0.552, 13.963, 5.38], [14.526, 8.489, 8.173], [6.687, 6.437, 6.419], [6.344, 10.424, 4.268], [6.054, 10.682, 7.177], [13.555, 14.036, 3.045], [14.642, 11.249, 6.301], [5.762, 4.178, 1.833], [7.732, 4.77, 4.362]], "Te": [[6.779, 0.049, 14.395], [4.326, 0.126, 7.072], [8.335, 3.674, 0.437], [8.782, 11.324, 13.048], [0.666, 5.247, 11.672], [2.0, 11.502, 13.052], [1.446, 13.207, 9.543], [14.466, 8.743, 13.892], [7.734, 14.407, 9.137], [11.168, 9.432, 10.975], [4.016, 0.73, 11.436], [2.111, 2.685, 8.789], [7.761, 13.596, 4.771], [3.325, 5.003, 3.847], [9.316, 2.534, 11.709], [6.275, 7.328, 1.194], [2.59, 8.347, 1.886], [3.311, 14.294, 0.934], [9.113, 3.835, 7.887], [10.43, 11.367, 7.514], [12.402, 7.21, 2.994], [11.13, 7.37, 6.961], [8.024, 8.285, 10.05], [9.851, 7.913, 14.349], [14.271, 11.375, 2.311], [4.0, 3.266, 14.429], [0.548, 1.253, 12.896], [13.133, 4.628, 7.461], [3.782, 7.654, 13.466], [5.055, 11.163, 10.675], [5.921, 3.594, 9.377], [12.007, 14.204, 11.04], [7.111, 5.542, 12.363], [5.557, 10.935, 0.477], [3.446, 12.298, 4.164], [8.956, 9.191, 3.979], [3.836, 6.827, 9.411]]}}, "structure_relaxed_by_dft": {"cubic_cell_side_angstrom": 14.863, "positions_angstrom": {"Ge": [[5.54, 13.356, 2.18], [1.636, 7.859, 12.396], [6.043, 2.135, 13.01], [11.538, 13.048, 4.139], [5.605, 1.14, 9.353], [7.38, 8.073, 13.529], [0.662, 6.297, 7.103], [6.571, 13.511, 7.061], [1.664, 5.449, 9.312]], "Sb": [[8.612, 1.23, 2.051], [2.201, 9.115, 10.054], [7.872, 11.246, 10.479], [8.975, 6.861, 2.301], [0.245, 5.996, 3.887], [11.698, 4.745, 2.338], [13.797, 12.805, 8.554], [9.017, 8.987, 7.423], [5.185, 7.821, 4.366], [2.652, 2.336, 4.115], [5.322, 1.533, 3.247], [10.85, 1.835, 9.252], [4.402, 5.262, 12.24], [12.19, 10.745, 5.316], [2.712, 11.302, 1.342], [13.853, 10.612, 11.8], [12.227, 1.837, 12.845], [4.671, 12.983, 13.26], [3.055, 8.389, 6.233], [0.382, 2.69, 6.763], [13.171, 4.341, 14.793], [12.159, 6.52, 13.177], [12.93, 3.535, 10.499], [10.712, 1.892, 4.056], [0.873, 5.22, 1.048], [9.97, 12.333, 2.05], [0.775, 2.426, 1.858], [12.484, 7.433, 9.73], [11.982, 10.517, 0.981], [3.375, 11.21, 6.715], [1.052, 8.767, 4.193], [10.795, 14.728, 0.563], [4.688, 4.441, 6.856], [13.528, 3.038, 3.855], [10.339, 14.622, 5.962], [0.268, 13.49, 14.561], [9.092, 14.243, 13.085], [10.634, 5.209, 11.074], [6.548, 2.505, 5.671], [12.541, 12.41, 13.659], [13.365, 0.421, 6.969], [14.81, 0.839, 10.407], [10.427, 4.426, 5.458], [0.506, 14.155, 5.158], [14.747, 8.65, 8.366], [6.703, 6.536, 6.498], [6.515, 10.421, 4.225], [6.208, 10.838, 7.131], [13.651, 14.094, 2.876], [14.858, 11.498, 6.202], [5.73, 4.092, 1.84], [7.789, 4.909, 4.412]], "Te": [[6.798, 0.001, 14.636], [4.44, 0.268, 7.147], [8.292, 3.586, 0.512], [8.825, 11.435, 13.212], [0.847, 5.389, 11.899], [2.041, 11.716, 13.133], [1.481, 13.492, 9.587], [14.689, 8.936, 13.955], [7.811, 14.58, 9.131], [11.341, 9.597, 11.103], [4.144, 0.721, 11.498], [2.163, 2.792, 9.049], [7.806, 13.921, 4.791], [3.343, 5.078, 4.033], [9.453, 2.553, 11.694], [6.472, 7.354, 1.226], [2.658, 8.442, 1.926], [3.39, 14.434, 0.969], [9.214, 3.846, 7.931], [10.507, 11.492, 7.559], [12.616, 7.265, 3.113], [11.363, 7.433, 7.143], [8.14, 8.444, 10.137], [10.03, 7.925, 14.494], [14.21, 11.322, 2.559], [4.035, 3.227, 14.537], [0.464, 1.17, 13.223], [13.349, 4.67, 7.434], [3.927, 7.666, 13.658], [5.13, 11.104, 10.984], [6.064, 3.681, 9.494], [12.236, 14.35, 11.06], [7.218, 5.587, 12.501], [5.418, 11.0, 0.555], [3.457, 12.552, 4.143], [9.099, 9.227, 4.029], [3.928, 6.89, 9.558]]}}, "run_times": ["melt and quench on a learned NEP in LAMMPS, and an anneal on PET-MAD-S 1.6, 6 runs (98 to 102 atoms): 1,579 to 1,955 s each on 4 vCPUs (AMD EPYC).", "r²SCAN+rVV10 relaxation in VASP, 6 runs (98 to 102 atoms): 639 to 2,385 s each on 16 vCPUs (AMD EPYC, Intel Xeon).", "r²SCAN response to a field in VASP, with no result, 3 runs: 115 to 11,904 s each on 16 vCPUs (AMD EPYC).", "r²SCAN+rVV10 elastic constants in VASP, 6 runs (98 to 102 atoms): 1,189 to 2,762 s each on 16 vCPUs (AMD EPYC).", "HSE06 levels in VASP, 4 runs (98 to 102 atoms): 161 to 218 s each on 16 vCPUs (AMD EPYC).", "r²SCAN optical spectrum in VASP, 4 runs (98 to 102 atoms): 479 to 722 s each on 16 vCPUs (AMD EPYC, Intel Xeon).", "r²SCAN response to a field in VASP (98 atoms): 5,322 s on 16 vCPUs (AMD EPYC).", "r²SCAN+rVV10 force constants in VASP (98 atoms): 569 s on 16 vCPUs (Intel Xeon)."]}